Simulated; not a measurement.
{"formula": "Hf2Ru3Al", "space_group": "P4/mmm", "property": "optical response and colour of a metal", "method": {"name": "r²SCAN", "program": "dft", "known_error": "In our tests on 21 metals, its reflectance near 633 nm missed the measured one by 4 percentage points in the median, but by 19 to 28 in copper, TiN and AuAl₂, and in an earlier test by 38 in VN."}, "notes": ["The spectrum is that of independent particles, without local fields or spin–orbit coupling. The free electrons' damping isn't calculated, but taken as 0.1 eV. The transitions between bands are smeared by 0.1 eV, and their lifetimes, which would smooth peaks and dips, are left out.", "A reflectance is a flat surface's at normal incidence, and the colour is that of its mirror reflection in daylight. They and ε are means over polarisations. The film is free-standing and has that mean ε, and the sunlight is AM1.5G. The sphere is far smaller than the wavelength, and a value for a range is a mean over photon energy.", "The lowest plasmon is taken as the first energy at which ε₁ rises through zero with an ε₂ under 2, or under 5 if that zero is sharp. The strongest peak of energy loss can lie far higher. Over 8 eV ε₁ often grazes zero, so the plasmon can be many eV wide, and another zero could have counted. Its energy hasn't been tested against measurement."], "values": {"unscreened_plasma_energy_of_free_electrons_eV": 5.02, "least_unscreened_plasma_energy_over_polarisations_eV": 4.75, "polarisation_of_plasmon_and_onset": "none, as they are those of the mean ε", "lowest_plasmon_eV": 16.46, "interband_onset_eV": null, "reflectance_percent": {"450 nm": 49, "550 nm": 47, "633 nm": 45, "650 nm": 45}, "permittivity_at_633_nm": {"ε1": 12, "ε2": 16}, "interband_ε2": {"0.5 eV": 21, "0.75 eV": 7.1, "1 eV": 6.4, "1.25 eV": 9.3, "1.5 eV": 14, "2 eV": 15, "3 eV": 18, "5 eV": 13}, "colour_CIELAB": {"L*": 74, "a*": -2, "b*": -2, "C*": 3}, "sunlight_absorbed_by_an_opaque_piece_percent": 50, "daylight_through_a_10_nm_film_percent": 23, "width_of_hyperbolic_range_eV": 0.0, "absorption_of_a_small_sphere_in_water_um2_per_um3": {"400 to 700 nm": 9.3, "700 to 1350 nm": 6.8}, "mean_interband_ε2_from_800_to_2500_nm": 9.9}, "structure": {"cell": {"a": 3.174, "c": 9.347}, "sites": [["Hf", "2g", 0, 0, 0.1764], ["Ru", "1c", 0.5, 0.5, 0], ["Ru", "2h", 0.5, 0.5, 0.3451], ["Al", "1b", 0, 0, 0.5]], "relaxed_in": "r²SCAN", "starting_structure": "a calculated one from the Alexandria database"}, "ground_state": {"method": "r²SCAN", "program": "dft", "energy_above_hull_meV_per_atom": 10, "magnetic_order": "none"}, "notes_on_the_results": {"notes": ["The free electrons' plasma energy is 5.02 eV (5.1 across c and 4.8 along c). The mean ε₁ first rises through zero at 1.06 eV, but with an ε₂ of 8.9 that is too damped to count as a plasmon. The lowest zero that is sharp, or has little loss, is the plasmon at 16.46 eV.", "Up to 8 eV, the mean ε₂ of the transitions between bands has a local peak of 21 at 2.5 eV. It is already over 1 at 0.3 eV, the lowest energy that is looked at, so no onset is given. A clear window, in which it stays under 1 just above the plasmon, is looked for only where the plasmon lies under 5 eV.", "At 633 nm, depending on the polarisation, it reflects 43% across c and 48% along c, a contrast of 6 points by the unrounded values.", "Between 0.5 and 5 eV, a small sphere of it in water absorbs with its most prominent peak at 1.07 eV, where its cross-section for each volume is 12 μm² per μm³ and ε is −3.0 + 7.3i for the polarisation that absorbs most. By 5 eV that cross-section has risen further, to 42. The sphere's plasmon needs ε₁ near −3.5 and a small ε₂.", "From 4.32 eV to 4.51 eV, ε₁ is negative for one polarisation and positive for another, and that is the widest of several such stretches. But to count as hyperbolic it has to be larger in size than ε₂ in both, and no such range is 0.05 eV wide. Within that stretch it comes nearest at 4.50 eV, where ε is −0.24 + 15i across c and 0.32 + 19i along c."]}, "run_times": {"this_property": ["r²SCAN single point with independent-particle optics (6 atoms, 588 k-points, 147-point k-mesh for the optics, 106 bands, k·p interpolation between the k-points): 54 s on 4 vCPUs (AMD EPYC)."]}}